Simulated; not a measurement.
{"formula": "GaTe", "space_group": "C2/m", "property": "orbital make-up of the electronic states", "method": {"name": "r²SCAN+rVV10, with Löwdin's projections of the states", "program": "our DFT code", "known_error": "In our tests on 61 crystals, our DFT code and VASP agreed within 0.05 eV on a centre and 1 point on a share nine times in ten, but another choice of orbitals often changes a share by 10 to 60% of itself, and typically moves a centre by 0.1 eV, or by 0.3 for an early metal's d and 0.7 for a metal's p."}, "notes": ["Our DFT code projects the states on free atoms' orbitals, made orthogonal by Löwdin's method, and our own script averages over energy, so counts and shares are approximate.", "A shell's centre is the mean energy of the middle 80% of its filled states, over all its element's atoms, and its marks are the means around their 10% and 90% points. Its count includes its share of the bonds, so a formally empty shell has one too.", "Energies are from the valence-band top, and states are counted down to −17 eV. A shell may have gaps between its marks, so its centre is a mean and needn't be a level. Weight in a distant band can pull a mark far out, and the centre too.", "The shares of the highest filled and the lowest empty state are means over any states that are degenerate with them. Those within 0.3 eV can differ, since a flatter band nearby can outweigh that state.", "The rest of the states lies in shells that aren't named, such as most elements' outer s, or in no orbital, as between the atoms.", "These states are calculated without spin–orbit coupling, which would split Te 5p.", "The remaining notes are on the crystal's structure and ground state.", "A crystal with this formula and space group has been made, but this one began from another, predicted structure, and needn't have the same arrangement of atoms."], "caution": "The crystal's structure or ground state is in some doubt; see the notes after the results.", "structure": {"cell": {"a": 10.251, "b": 4.079, "c": 6.315, "beta": 103.07}, "sites": [["Ga", "4i", 0.1083, 0, 0.4527], ["Te", "4i", 0.3303, 0, 0.7817]], "relaxed_in": "r²SCAN+rVV10", "starting_structure": "a calculated one from the Alexandria database"}, "values": {"filled_shells": {"Ga 4s": {"electrons_per_atom": 1.2, "centre_eV": -6.99, "lower_mark_eV": -11.5, "upper_mark_eV": -3.7}, "Ga 4p": {"electrons_per_atom": 1.9, "centre_eV": null, "lower_mark_eV": null, "upper_mark_eV": -1.7}, "Te 5s": {"electrons_per_atom": 1.7, "centre_eV": -11.43, "lower_mark_eV": -12.8, "upper_mark_eV": -6.5}, "Te 5p": {"electrons_per_atom": 4.2, "centre_eV": -3.04, "lower_mark_eV": -6.2, "upper_mark_eV": -1.4}}, "shares_within_0.3_eV_of_the_valence_band_top_percent": {"Te 5p": 74, "Ga 4p": 17, "Ga 4s": 5, "Te 5s": 1, "the rest": 3}, "shares_within_0.3_eV_of_the_conduction_band_bottom_percent": {"Te 5p": 44, "Ga 4s": 34, "Ga 4p": 17, "Te 5s": 1, "the rest": 4}, "shares_of_the_highest_filled_state_percent": {"Te 5p": 79, "Ga 4p": 13, "Ga 4s": 4, "Te 5s": 1, "the rest": 3}, "shares_of_the_lowest_empty_state_percent": {"Te 5p": 46, "Ga 4s": 36, "Ga 4p": 13, "Te 5s": 1, "the rest": 4}}, "ground_state": {"method": "r²SCAN+rVV10", "program": "our DFT code", "energy_above_hull_meV_per_atom": 88, "magnetic_order": "none"}, "notes_on_the_results": {"notes": ["Part of Ga 4p lies far down, among the s bands, which pull its lower mark down to −11.9 eV, and can pull its centre too, which comes out at −4.62 eV, so neither is given as a value.", "The remaining notes are on the crystal's structure and ground state.", "The crystal lies 88 meV per atom above another structure of this formula, a measured one (COD 2107252) in space group C2/m too but with its atoms arranged differently.", "In r²SCAN+rVV10, a gap as narrow as this crystal's is often half the real one, or less."]}, "run_times": {"this_property": ["Our DFT code, r²SCAN+rVV10 single point with density of states (4 atoms, 320 k-points, 2,025-point k-mesh for the density of states): 17 s on 16 vCPUs (AMD EPYC)."]}}